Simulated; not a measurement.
{"series": "Responses to fields and strains: ZnO with n Cd on cation sites, in a cell of 48 formula units, as a film at +1% strain", "what_changes": "the number n", "about": "These values are gathered from the members' own records, and the series may have further members that aren't given here. A pair of members is compared in the methods that have both. The methods disagree on it if two put it in opposite orders, each by more than any stated margin, and it's otherwise too close to tell if one is within that margin. Signs are counted likewise. A percentage is null where the mean size is within the margin. Agreement between methods doesn't show that they're right.", "quantities": [{"quantity": "the wurtzite phase's static permittivity along c", "methods_and_checks": ["DFT, for one domain at 0 K, from structures that the learned potential PET-MAD proposed. Each functional has its own relaxations. Against measurements, the static permittivity of stress-free cells in r²SCAN+rVV10 had errors of +12 to +18% (2 values) in ZnO and its alloys."], "members": [{"member": "n = 0 (Zn48O48)", "r²SCAN+rVV10": 9.77, "r²SCAN": 9.89, "PBEsol": 11.1, "LDA": 10.34}, {"member": "n = 4 (Zn44Cd4O48)", "note": "Its own record lists a doubt. In PBEsol the wurtzite phase's gap is under 0.6 eV, where a functional's error in the gap can weigh heavily on the responses.", "r²SCAN+rVV10": 10.13, "r²SCAN": 10.24, "PBEsol": 11.63, "LDA": 10.84}, {"member": "n = 12 (Zn36Cd12O48)", "note": "Its own record lists a doubt. In PBEsol and LDA the wurtzite phase's gap is under 0.6 eV, where a functional's error in the gap can weigh heavily on the responses.", "r²SCAN+rVV10": 10.85, "r²SCAN": 10.94, "PBEsol": 12.81, "LDA": 11.97}], "agreement": {"margin": 0.05, "all methods": {"on_each_member's_sign": {"agree": 3, "disagree": 0}, "on_each_pair's_order": {"agree": 3, "disagree": 0}}, "r²SCAN against r²SCAN+rVV10": {"on_each_member's_sign": {"agree": 3, "disagree": 0}, "on_each_pair's_order": {"agree": 3, "disagree": 0}, "mean_difference": 0.107, "mean_absolute_difference_as_percent_of_the_mean_size": 1.0, "mean_absolute_difference_in_changes_between_members_as_percent_of_their_mean_size": 2.8}, "PBEsol against r²SCAN+rVV10": {"on_each_member's_sign": {"agree": 3, "disagree": 0}, "on_each_pair's_order": {"agree": 3, "disagree": 0}, "mean_difference": 1.6, "mean_absolute_difference_as_percent_of_the_mean_size": 15.6, "mean_absolute_difference_in_changes_between_members_as_percent_of_their_mean_size": 58.3}, "LDA against r²SCAN+rVV10": {"on_each_member's_sign": {"agree": 3, "disagree": 0}, "on_each_pair's_order": {"agree": 3, "disagree": 0}, "mean_difference": 0.8, "mean_absolute_difference_as_percent_of_the_mean_size": 7.8, "mean_absolute_difference_in_changes_between_members_as_percent_of_their_mean_size": 50.9}}}, {"quantity": "the wurtzite phase's e33, in C/m²", "methods_and_checks": ["DFT, for one domain at 0 K, from structures that the learned potential PET-MAD proposed. Each functional has its own relaxations. Against measurements, the constants e of stress-free cells in r²SCAN+rVV10 had errors of +9 to +43% (3 values) in ZnO and its alloys."], "members": [{"member": "n = 0 (Zn48O48)", "r²SCAN+rVV10": 1.47, "r²SCAN": 1.4, "PBEsol": 1.37, "LDA": 1.44}, {"member": "n = 4 (Zn44Cd4O48)", "note": "Its own record lists a doubt. In PBEsol the wurtzite phase's gap is under 0.6 eV, where a functional's error in the gap can weigh heavily on the responses.", "r²SCAN+rVV10": 1.52, "r²SCAN": 1.45, "PBEsol": 1.42, "LDA": 1.49}, {"member": "n = 12 (Zn36Cd12O48)", "note": "Its own record lists a doubt. In PBEsol and LDA the wurtzite phase's gap is under 0.6 eV, where a functional's error in the gap can weigh heavily on the responses.", "r²SCAN+rVV10": 1.61, "r²SCAN": 1.54, "PBEsol": 1.5, "LDA": 1.58}], "agreement": {"margin": 0.015, "all methods": {"on_each_member's_sign": {"agree": 3, "disagree": 0}, "on_each_pair's_order": {"agree": 3, "disagree": 0}}, "r²SCAN against r²SCAN+rVV10": {"on_each_member's_sign": {"agree": 3, "disagree": 0}, "on_each_pair's_order": {"agree": 3, "disagree": 0}, "mean_difference": -0.07, "mean_absolute_difference_as_percent_of_the_mean_size": 4.6, "mean_absolute_difference_in_changes_between_members_as_percent_of_their_mean_size": 0.0}, "PBEsol against r²SCAN+rVV10": {"on_each_member's_sign": {"agree": 3, "disagree": 0}, "on_each_pair's_order": {"agree": 3, "disagree": 0}, "mean_difference": -0.103, "mean_absolute_difference_as_percent_of_the_mean_size": 6.7, "mean_absolute_difference_in_changes_between_members_as_percent_of_their_mean_size": 7.1}, "LDA against r²SCAN+rVV10": {"on_each_member's_sign": {"agree": 3, "disagree": 0}, "on_each_pair's_order": {"agree": 3, "disagree": 0}, "mean_difference": -0.03, "mean_absolute_difference_as_percent_of_the_mean_size": 2.0, "mean_absolute_difference_in_changes_between_members_as_percent_of_their_mean_size": 0.0}}}, {"quantity": "the wurtzite phase's d33 with its plane clamped, in pm/V", "methods_and_checks": ["DFT, for one domain at 0 K, from structures that the learned potential PET-MAD proposed. Each functional has its own relaxations. Against measurements, the constants d of stress-free cells in r²SCAN+rVV10 had errors of +71 to +122% (2 values) in ZnO and its alloys."], "members": [{"member": "n = 0 (Zn48O48)", "r²SCAN+rVV10": 7.26, "r²SCAN": 6.98, "PBEsol": 6.96, "LDA": 6.64}, {"member": "n = 4 (Zn44Cd4O48)", "note": "Its own record lists a doubt. In PBEsol the wurtzite phase's gap is under 0.6 eV, where a functional's error in the gap can weigh heavily on the responses.", "r²SCAN+rVV10": 8.04, "r²SCAN": 7.71, "PBEsol": 7.62, "LDA": 7.3}, {"member": "n = 12 (Zn36Cd12O48)", "note": "Its own record lists a doubt. In PBEsol and LDA the wurtzite phase's gap is under 0.6 eV, where a functional's error in the gap can weigh heavily on the responses.", "r²SCAN+rVV10": 9.76, "r²SCAN": 9.34, "PBEsol": 9.15, "LDA": 8.77}], "agreement": {"margin": 0.05, "all methods": {"on_each_member's_sign": {"agree": 3, "disagree": 0}, "on_each_pair's_order": {"agree": 3, "disagree": 0}}, "r²SCAN against r²SCAN+rVV10": {"on_each_member's_sign": {"agree": 3, "disagree": 0}, "on_each_pair's_order": {"agree": 3, "disagree": 0}, "mean_difference": -0.343, "mean_absolute_difference_as_percent_of_the_mean_size": 4.1, "mean_absolute_difference_in_changes_between_members_as_percent_of_their_mean_size": 5.6}, "PBEsol against r²SCAN+rVV10": {"on_each_member's_sign": {"agree": 3, "disagree": 0}, "on_each_pair's_order": {"agree": 3, "disagree": 0}, "mean_difference": -0.443, "mean_absolute_difference_as_percent_of_the_mean_size": 5.3, "mean_absolute_difference_in_changes_between_members_as_percent_of_their_mean_size": 12.4}, "LDA against r²SCAN+rVV10": {"on_each_member's_sign": {"agree": 3, "disagree": 0}, "on_each_pair's_order": {"agree": 3, "disagree": 0}, "mean_difference": -0.783, "mean_absolute_difference_as_percent_of_the_mean_size": 9.4, "mean_absolute_difference_in_changes_between_members_as_percent_of_their_mean_size": 14.8}}}, {"quantity": "the wurtzite phase's thickness coupling kt², in %", "methods_and_checks": ["DFT, for one domain at 0 K, from structures that the learned potential PET-MAD proposed. Each functional has its own relaxations. This quantity wasn't checked against measurements in ZnO."], "members": [{"member": "n = 0 (Zn48O48)", "r²SCAN+rVV10": 11.0, "r²SCAN": 10.1, "PBEsol": 8.9, "LDA": 9.5}, {"member": "n = 4 (Zn44Cd4O48)", "note": "Its own record lists a doubt. In PBEsol the wurtzite phase's gap is under 0.6 eV, where a functional's error in the gap can weigh heavily on the responses.", "r²SCAN+rVV10": 12.0, "r²SCAN": 11.0, "PBEsol": 9.5, "LDA": 10.2}, {"member": "n = 12 (Zn36Cd12O48)", "note": "Its own record lists a doubt. In PBEsol and LDA the wurtzite phase's gap is under 0.6 eV, where a functional's error in the gap can weigh heavily on the responses.", "r²SCAN+rVV10": 14.1, "r²SCAN": 13.0, "PBEsol": 10.8, "LDA": 11.6}], "agreement": {"margin": 0.15, "all methods": {"on_each_member's_sign": {"agree": 3, "disagree": 0}, "on_each_pair's_order": {"agree": 3, "disagree": 0}}, "r²SCAN against r²SCAN+rVV10": {"on_each_member's_sign": {"agree": 3, "disagree": 0}, "on_each_pair's_order": {"agree": 3, "disagree": 0}, "mean_difference": -1.0, "mean_absolute_difference_as_percent_of_the_mean_size": 8.1, "mean_absolute_difference_in_changes_between_members_as_percent_of_their_mean_size": 6.5}, "PBEsol against r²SCAN+rVV10": {"on_each_member's_sign": {"agree": 3, "disagree": 0}, "on_each_pair's_order": {"agree": 3, "disagree": 0}, "mean_difference": -2.63, "mean_absolute_difference_as_percent_of_the_mean_size": 21.3, "mean_absolute_difference_in_changes_between_members_as_percent_of_their_mean_size": 38.7}, "LDA against r²SCAN+rVV10": {"on_each_member's_sign": {"agree": 3, "disagree": 0}, "on_each_pair's_order": {"agree": 3, "disagree": 0}, "mean_difference": -1.93, "mean_absolute_difference_as_percent_of_the_mean_size": 15.6, "mean_absolute_difference_in_changes_between_members_as_percent_of_their_mean_size": 32.3}}}, {"quantity": "the wurtzite phase's C33, in GPa", "methods_and_checks": ["DFT, for one domain at 0 K, from structures that the learned potential PET-MAD proposed. Each functional has its own relaxations. Against measurements, the stiffness of stress-free cells in r²SCAN+rVV10 had errors of −19 to +14% (5 values) in ZnO and its alloys."], "members": [{"member": "n = 0 (Zn48O48)", "r²SCAN+rVV10": 202.0, "r²SCAN": 201.0, "PBEsol": 198.0, "LDA": 218.0}, {"member": "n = 4 (Zn44Cd4O48)", "note": "Its own record lists a doubt. In PBEsol the wurtzite phase's gap is under 0.6 eV, where a functional's error in the gap can weigh heavily on the responses.", "r²SCAN+rVV10": 189.0, "r²SCAN": 188.0, "PBEsol": 186.0, "LDA": 204.0}, {"member": "n = 12 (Zn36Cd12O48)", "note": "Its own record lists a doubt. In PBEsol and LDA the wurtzite phase's gap is under 0.6 eV, where a functional's error in the gap can weigh heavily on the responses.", "r²SCAN+rVV10": 165.0, "r²SCAN": 165.0, "PBEsol": 164.0, "LDA": 181.0}], "agreement": {"margin": 1.5, "all methods": {"on_each_member's_sign": {"agree": 3, "disagree": 0}, "on_each_pair's_order": {"agree": 3, "disagree": 0}}, "r²SCAN against r²SCAN+rVV10": {"on_each_member's_sign": {"agree": 3, "disagree": 0}, "on_each_pair's_order": {"agree": 3, "disagree": 0}, "mean_difference": -0.667, "mean_absolute_difference_as_percent_of_the_mean_size": 0.4, "mean_absolute_difference_in_changes_between_members_as_percent_of_their_mean_size": 2.7}, "PBEsol against r²SCAN+rVV10": {"on_each_member's_sign": {"agree": 3, "disagree": 0}, "on_each_pair's_order": {"agree": 3, "disagree": 0}, "mean_difference": -2.67, "mean_absolute_difference_as_percent_of_the_mean_size": 1.4, "mean_absolute_difference_in_changes_between_members_as_percent_of_their_mean_size": 8.1}, "LDA against r²SCAN+rVV10": {"on_each_member's_sign": {"agree": 3, "disagree": 0}, "on_each_pair's_order": {"agree": 3, "disagree": 0}, "mean_difference": 15.7, "mean_absolute_difference_as_percent_of_the_mean_size": 8.5, "mean_absolute_difference_in_changes_between_members_as_percent_of_their_mean_size": 2.7}}}]}